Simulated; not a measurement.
{"formula": "Pu2F5", "space_group": "C2/c", "property": "magnetic ground state among collinear orders", "method": {"name": "r²SCAN+U (U = 1 eV on Pu)", "program": "dft", "known_error": "Our tests don't give its error for the magnetic order of a compound of Np or Pu, and it can choose the wrong order, or give one to a crystal that really has none."}, "notes": ["The moments are spins alone, and a site's is that within a sphere whose radius is about 0.4 of its atom's shortest bond.", "The values with spin–orbit coupling rest on a further run, with no atom moved and the spins started along c. All the others leave it out. A small change in an actinide's spin doesn't show that the coupling matters little.", "The moments on plutonium are the spins alone, without the orbital moment, which opposes the spin and is usually as large or larger. The real moments on plutonium, and their order, may be quite different, or they may vanish. With five 5f electrons plutonium's real moment is about 1 μB at most, and with six it is zero, so a larger spin here doesn't mean a larger real moment."], "caution": "Some of these results are doubtful; see the notes after them.", "structure": {"cell": {"a": 13.077, "b": 4.618, "c": 6.938, "beta": 99.84}, "sites": [["Pu", "8f", 0.1117, 0.1921, 0.0858], ["F", "4e", 0, 0.8447, 0.25], ["F", "8f", 0.0844, 0.322, 0.4275], ["F", "8f", 0.2151, 0.1146, 0.8308]], "relaxed_in": "r²SCAN+U (U = 1 eV on Pu)", "starting_structure": "a calculated one from the Alexandria database"}, "values": {"magnetic_order": "antiferromagnetic", "kind_of_order_is_decided_in_this_method": false, "net_moment_μB_per_formula_unit": 0.0, "site_moments_μB": {"Pu": [4.83, -4.83]}, "with_spin_orbit": {"sizes_of_spin_moments_μB": {"Pu": 4.68}}, "without_it_on_the_same_k_points": {"sizes_of_spin_moments_μB": {"Pu": 4.83}}, "list_of_orders": [{"order": "the ground state's order (spins opposed in none of the Pu–Pu pairs at 3.45 Å, all at 3.90 Å, all at 4.03 Å, none at 4.56 Å and all at 5.06 Å)", "energy_meV_per_magnetic_atom": -1.0}, {"order": "spins opposed in none of the Pu–Pu pairs at 3.45 Å, all at 3.90 Å, half at 4.03 Å, half at 4.56 Å and all at 5.06 Å", "energy_meV_per_magnetic_atom": -0.9}, {"order": "parallel spins", "energy_meV_per_magnetic_atom": 0}, {"order": "spins opposed in none of the Pu–Pu pairs at 3.45 Å, half at 3.90 Å, all at 4.03 Å, half at 4.56 Å and half at 5.06 Å", "energy_meV_per_magnetic_atom": 0.0}, {"order": "spins opposed in none of the Pu–Pu pairs at 3.45 Å, all at 3.90 Å, none at 4.03 Å, all at 4.56 Å and all at 5.06 Å", "energy_meV_per_magnetic_atom": 0.2}]}, "ground_state": {"method": "r²SCAN+U", "program": "dft", "energy_above_hull_meV_per_atom": 46}, "notes_on_the_results": {"notes": ["By their coarse meshes of k-points, the list's energies can be several meV off.", "Another structure of this formula, one from Alexandria in space group Ibam, lies 30 meV per atom below the crystal.", "The lowest calculated mixture of competing phases rests on the fitted energy of Pu, with which that metal's compounds can be off by 1 eV for each of its atoms. Alloys and other metal-rich compounds of Pu are left out in r²SCAN+U, and one of them might lower the mixture.", "The magnetic order is undecided, since the lowest states are too close to rank with confidence. One of them has a net moment of 11.0 μB per formula unit, and the values are for another. Spins are parallel out to 3.45 Å, and opposed in all of the Pu–Pu pairs at 3.90 Å and in all at 4.00 Å. The spins form alternating (1 0 −1) layers, 3.3 Å apart. The pairs that F bridges at over 140° are Pu–F–Pu at 4.56 Å (140°), all parallel; and Pu–F–Pu at 5.06 Å (172°), all opposed.", "This is the lowest state found from 14 collinear starts. The list's distances and energies, per Pu, are from rougher runs with fewer k-points, on the structure relaxed from parallel spins. With the full k-points, and relaxed only where that promised a gain, this state lies 0.8 meV per Pu below parallel spins. Relaxing this order promised next to no gain, so its structure is the one to which the parallel start relaxed. In the rougher runs, an opposed order at −0.9 meV per Pu has a gap in r²SCAN+U that is 0.08 eV wider than parallel spins'. The list leaves out further states, from +1.0 up.", "The electrons with a U may settle in several states, and this is the lowest that a search found in this cell. A run that starts from free atoms' orbitals, with high parallel spins, ends instead in another insulating state. Before DFT's relaxation, which may have begun from a structure that a learned potential had relaxed, that lies 4 meV per atom above the lowest state that a search of the orbitals finds.", "The ground state's band edges weren't searched for again with spin–orbit coupling, so its gap with that may be too wide."]}}